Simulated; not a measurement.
{"formula": "Ca2Pd3Ga4", "space_group": "Cmce", "property": "orbital make-up of the electronic states", "method": {"name": "r²SCAN, with Löwdin's projections of the states", "program": "our DFT code", "known_error": "In our tests on 61 crystals, our DFT code and VASP agreed within 0.05 eV on a centre and 1 point on a share nine times in ten, but another choice of orbitals often changes a share by 10 to 60% of itself, and typically moves a centre by 0.1 eV, or by 0.3 for an early metal's d and 0.7 for a metal's p."}, "notes": ["Our DFT code projects the states on free atoms' orbitals, made orthogonal by Löwdin's method, and our own script averages over energy, so counts and shares are approximate.", "A shell's centre is the mean energy of the middle 80% of its filled states, over all its element's atoms, and its marks are the means around their 10% and 90% points. Its count includes its share of the bonds, so a formally empty shell has one too.", "Energies are from the Fermi level, and states are counted down to −12 eV, or −17 for Ga 4s and Ga 4p. A shell may have gaps between its marks, so its centre is a mean and needn't be a level. Weight in a distant band can pull a mark far out, and the centre too.", "Densities of states are of both spins, and are converged to about 5%, except beside narrow peaks and in dips. Those at the Fermi level are averaged over about 0.1 eV, so beside a steep edge they take in its tail.", "The rest of the states lies in shells that aren't named, such as most elements' outer s, or in no orbital, as between the atoms. Most metals' empty p shells aren't projected on, so their neighbours' counts and shares take in part of that weight.", "The empty d shell of Ca is projected on for the shares, and not for the counts.", "The d shell of Ca is wide enough to take in part of the neighbours' states, so its weight at the Fermi level can be too high."], "values": {"filled_shells": {"Pd 4d": {"electrons_per_atom": 9.3, "centre_eV": -3.49, "lower_mark_eV": -4.9, "upper_mark_eV": -2.2}, "Ga 4s": {"electrons_per_atom": 1.3, "centre_eV": -6.31, "lower_mark_eV": -8.9, "upper_mark_eV": -1.6}, "Ga 4p": {"electrons_per_atom": 2.3, "centre_eV": -2.88, "lower_mark_eV": -6.7, "upper_mark_eV": -0.4}}, "states_at_the_fermi_level_per_eV_per_atom": 0.44, "mean_states_per_eV_per_atom_in_ranges_from_the_fermi_level": {"−1.5 to 0 eV": 0.4, "−0.3 to 0 eV": 0.45, "0 to 0.3 eV": 0.44, "0 to 1.5 eV": 0.43}, "shares_at_the_fermi_level_percent": {"Ga 4p": 50, "Ca 3d": 19, "Pd 4d": 18, "Ga 4s": 6, "the rest": 7}, "states_at_the_fermi_level_per_eV_per_atom_of_its_element": {"Ca 3d": 0.38, "Pd 4d": 0.24, "Ga 4s": 0.06, "Ga 4p": 0.49}}, "structure": {"cell": {"a": 5.6, "b": 15.17, "c": 7.772}, "sites": [["Ca", "8f", 0, 0.107, 0.4002], ["Pd", "4a", 0, 0, 0], ["Pd", "8e", 0.25, 0.268, 0.25], ["Ga", "8e", 0.25, 0.4361, 0.25], ["Ga", "8f", 0, 0.1839, 0.0154]], "relaxed_in": "r²SCAN", "starting_structure": "a calculated one from the Alexandria database"}, "ground_state": {"method": "r²SCAN", "program": "our DFT code", "energy_above_hull_meV_per_atom": 52, "magnetic_order": "none"}, "notes_on_the_results": {"notes": ["Within 1.5 eV of the Fermi level the density of states, per eV and atom and averaged over about 0.1 eV, is highest (0.47) at +0.85 eV. Within 1.5 eV of the Fermi level it is lowest (0.31) at −1.45 eV."]}, "run_times": {"this_property": ["Our DFT code, r²SCAN single point with density of states, 2 runs (18 atoms, 245 k-points, 1,521-point k-mesh for the density of states): 2.2 to 2.4 min each on 16 vCPUs (Intel Xeon).", "Of these, the runs added for the analysis of the shells (methods run: r²SCAN) used 38 vCPU-minutes.", "Of these, the runs added for the analysis of the Fermi level (methods run: r²SCAN) used 35 vCPU-minutes.", "A calculation may also rest on runs that weren't added for it."]}}